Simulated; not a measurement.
{"formula": "LaMoO4Cl", "space_group": "C2/m", "property": "relaxed structure and formation energy", "method": {"name": "r²SCAN", "program": "dft", "known_error": "On oxides and halides in our tests, it missed measured formation enthalpies by 0.07 eV per atom and volumes by 1% on average. Its competing phases and elements may have used any of our builds. Put on one zero, their energies agreed within 0.13 meV per atom in nine of ten, but about one magnetic run in fifty ended in another state."}, "notes": ["A learned potential took the relaxation's first steps, and DFT finished it. No distortion of lower symmetry was looked for, except any that an order of spins or orbitals brings, so the crystal may be unstable against one.", "The hull is built from a list of measured and predicted phases of these elements, in the same method. Most of those were relaxed by a learned potential and then loosely by DFT, which in a few left the potential's cell as it was.", "In our tests the cohesive energies of 22 transition metals missed by 0.4 eV per atom on average, and a compound carries its elements' errors in proportion.", "A label such as O1 counts that element's sites, in the structure's order.", "The formation energy is relative to double hcp La, bcc Mo, O₂ molecules and Cl₂ molecules.", "In a wide-gap oxide of Ti, V, Nb, Ta, Mo or W, the gap in r²SCAN is typically 0 to 15% below the measured edge of absorption, by our tests."], "values": {"formation_energy_eV_per_atom": -2.763, "energy_above_hull_meV_per_atom": 21, "cohesive_energy_eV_per_atom": 5.94, "band_gap_eV": 3.3, "gap_is_direct": false, "least_direct_gap_eV": 3.59, "density_g_per_cm3": 4.05, "volume_Å3_per_atom": 19.58, "magnetic_order": "none", "dimensions_of_bonding": 3, "is_polar": false, "nearest_neighbours_Å": {"Mo–O": 1.75, "La–O": 2.45, "La–Cl": 2.86}, "neighbours": {"La": "6 O (3 at 2.45, 1 at 2.47 and 2 at 2.71 Å) and 2 Cl at 2.86 and 2.87 Å [LaO₆Cl₂ triangular dodecahedron]", "Mo": "4 O (2 at 1.75 and 2 at 1.79 Å) [MoO₄ tetrahedron, angles 101 to 112°]", "O1": "1 Mo at 1.75 Å and 1 La at 2.45 Å", "O2": "1 Mo at 1.75 Å and 1 La at 2.47 Å", "O3": "1 Mo at 1.79 Å and 2 La at 2.45 and 2.71 Å", "Cl": "2 La at 2.86 and 2.87 Å (106° apart)"}, "shortest_distances_of_other_pairs_Å": {"La–Mo": 3.46}, "lowest_mixture_of_other_formulas": [{"formula": "La2Mo3O12", "space_group": "C2/c", "share_of_atoms": 0.809, "formation_energy_eV_per_atom": -2.736, "structure_is_from": "the Materials Project"}, {"formula": "LaCl3", "space_group": "P6_3/m", "share_of_atoms": 0.191, "formation_energy_eV_per_atom": -2.794, "structure_is_from": "the Materials Project"}], "energy_above_that_mixture_meV_per_atom": -15}, "structure": {"cell": {"a": 10.615, "b": 7.593, "c": 7.087, "beta": 106.29}, "sites": [["La", "4i", 0.2234, 0, 0.1213], ["Mo", "4i", 0.3634, 0, 0.7355], ["O", "4i", 0.2942, 0, 0.481], ["O", "4i", 0.4655, 0, 0.2102], ["O", "8j", 0.1922, 0.3182, 0.1491], ["Cl", "4i", 0.0149, 0, 0.7626]], "relaxed_in": "r²SCAN", "before_relaxation": {"source": "a calculated one from the Open Quantum Materials Database", "space_group": "C2/m", "cell": {"a": 10.538, "b": 7.534, "c": 7.028, "beta": 106.81}, "sites": [["La", "4i", 0.2199, 0, 0.112], ["Mo", "4i", 0.3632, 0, 0.7311], ["O", "4i", 0.2936, 0, 0.4713], ["O", "4i", 0.4622, 0, 0.2084], ["O", "8j", 0.1955, 0.3159, 0.1531], ["Cl", "4i", 0.0103, 0, 0.7536]]}}, "notes_on_the_results": {"notes": ["Through its 6 O and 2 Cl, La shares edges with 3 La and 1 Mo, and corners with 4 Mo. Through its 4 O, Mo shares an edge with 1 La, and corners with 4 La.", "The crystal lies 21 meV per atom above another structure of this formula, one from the Materials Project in space group P2_1/c. That structure has a formation energy of −2.783 eV per atom and 16.1 Å³ per atom, and is listed with 56 atoms in its primitive cell. On its own mesh of k-points, that structure's gap is 3.2 eV in r²SCAN. The Materials Project or the COD lists a sample in that space group.", "The relaxed crystal is itself among the listed phases, one built by analogy with a form of SmMoO₄Cl.", "No moments survive from a start with parallel spins.", "The band gap is indirect, from Γ to the zone-boundary point k = (0, 0, 0.5). The least direct gap lies at a point near k = (0, 0.25, 0). Here k is in the reciprocal axes of the conventional cell."]}, "run_times": {"relaxation_and_ground_state": ["The learned potential PET-MAD, first guess at the structure, which DFT may not use (14 atoms): 17 s on 4 vCPUs (AMD EPYC).", "r²SCAN single point, 2 runs (14 atoms): 29 s (45 k-points, spin-polarised) and 33 s (144 k-points) on 4 vCPUs (Intel Xeon).", "r²SCAN relaxation (14 atoms, 45 k-points, 6 steps): 12 s on 16 vCPUs (Intel Xeon).", "r²SCAN single point with band energies, 2 runs (14 atoms, 45 k-points): 5 s (bands at 77 k-points) and 8 s (bands at 51 k-points) on 16 vCPUs.", "r²SCAN single point with band energies (14 atoms, 45 k-points, bands at 15 k-points): 23 s on 4 vCPUs (Intel Xeon).", "Together these used 13 vCPU-minutes."]}}